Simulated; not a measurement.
{"material": "amorphous Be₀.₈Al₀.₂O₁.₁ on InGaAs₂", "family": "amorphous insulators on silicon, germanium and other cubic channels", "design": {"channel": "InGaAs2", "host": "Be", "guest": "Al", "share": 0.2, "nitrogen": 0}, "what": "one periodic stack of amorphous Be₀.₈Al₀.₂O₁.₁ and InGaAs₂(001), with two interfaces", "formula": "Al18Be72Ga24In24As40O111", "method": "A stack is periodic, with two abrupt interfaces on InGaAs₂(001), and has no native oxide, interlayer, hydrogen or fixed charge. Both of the channel's faces end in Ga and In. The insulator has just enough extra anions to take the electrons of the faces' cut bonds. The channel is an unstrained, ordered cell of eight atoms, and not a random alloy. The insulator was melted and quenched between the faces by the learned potential PET-MAD, with every mass set to 25 u, under restraints that keep the channel whole, its back bonds free of anions, the anions apart and the film unpolarised. Then r²SCAN relaxed it for up to about eight steps at one k-point, with the channel's inner planes held, and lined up the two sides by the potentials at their atoms. The insulator's edges are medians over 6 cells of the glass alone, which PET-MAD quenched and r²SCAN relaxed. They are from PBE0 with 1/ε∞ of exact exchange, in one snapshot of PET-MAD's zero-point and 300 K vibrations. The channel's edges are HSE06's at r²SCAN's lattice, with the valence edge raised as spin–orbit coupling raises r²SCAN's. The code is our DFT code, but for the channel's lattice and spin–orbit shift and the glass's ε∞, which are VASP's.", "check_against_measurements": {"summary": "This method failed its check, against internal photoemission from one group on 12 channels and photoemission from seven groups on silicon. Between channels, a change in the insulator's conduction edge over the channel's valence edge was 0.68 eV off (root mean square), where 0.5 was allowed and predicting no change gives 0.70. A change of insulator was 0.69 eV off for electrons, against 0.64, and 0.87 for holes, against 0.92. Without silica, both were about twice as far off as predicting no change. Against internal photoemission, the conduction edges of insulators other than silica lay 0.5 eV too low on silicon, on average, and 0.5 eV too high on germanium. Barriers for holes were 0.7 eV too high on average, and Al₂O₃'s and HfO₂'s on silicon 0.9 to 2.3 eV too high. Nine of the alloy channels weren't compared, SiGe among them. The channel's gap, which the barrier for electrons subtracts, is unchecked, as are the density, the permittivity and the bonds.", "properties": {}}, "caveats": ["The potential feels no long-range field, and it sets where the ions near the interface end up, and so the interface's dipole. Melting eight pairs again in r²SCAN moved their mean barriers by up to 0.7 eV, and the standard errors leave that out.", "A stack has a gap if r²SCAN gives it over 0.3 eV at its one k-point. The others are averaged in, and the mean is unsound if they are the majority.", "By our own rule, a cell is partly crystallised if its cations' strongest Bragg peak is over half a perfect crystal's. Glassy ones have 0.15 to 0.4 of it, and some lie between.", "The hybrid's gaps of these glasses can miss those of real films by about 2 eV either way. Silica's is 9.9 eV against a measured 8.9 (Afanas'ev and Stesmans, 2000)."], "this_stack": {"electron_barrier_ev": 3.475, "hole_barrier_ev": 4.005, "r2scan_gap_at_one_k_point_ev": 1.648}, "mean_of_all_stacks": {"electron_barrier_ev": 3.796, "hole_barrier_ev": 3.685, "percent_with_a_gap": 100.0}, "partly_crystallised": false, "strongest_bragg_peak_of_the_cations": 0.131, "mean_atom_of_the_channel_faces": {"bonds_to_insulator_anions": 2.188, "bonds_to_insulator_cations": 0.312, "bonds_along_the_face": 0.0, "share_with_under_four_bonds": 0.0}, "largest_force_left_ev_angstrom": 0.079, "quench_ps": 14.7, "structure_from_learned_potential": {"lattice_angstrom": [[11.782, 0.0, 0.0], [0.0, 11.782, 0.0], [0.0, 0.0, 30.949]], "sites_fractional": [["Ga", 0.9959, 0.9787, 0.4707], ["In", 0.2808, 0.2794, 0.4805], ["Ga", 0.9733, 0.4884, 0.4706], ["In", 0.2643, 0.7351, 0.4723], ["Ga", 0.5262, 0.0565, 0.4794], ["In", 0.7538, 0.2612, 0.4773], ["Ga", 0.5089, 0.4778, 0.4642], ["In", 0.7602, 0.7793, 0.4761], ["As", 0.1184, 0.3744, 0.4311], ["As", 0.3871, 0.1381, 0.4288], ["As", 0.1267, 0.8656, 0.4269], ["As", 0.4037, 0.627, 0.4242], ["As", 0.6289, 0.3657, 0.4206], ["As", 0.8906, 0.1267, 0.4312], ["As", 0.611, 0.8935, 0.4329], ["As", 0.8788, 0.6357, 0.4282], ["Ga", 0.0043, 0.2505, 0.3824], ["In", 0.2546, 0.0044, 0.3813], ["Ga", 0.0016, 0.7501, 0.3796], ["In", 0.2517, 0.5009, 0.3818], ["Ga", 0.4995, 0.2497, 0.3777], ["In", 0.7536, 0.0048, 0.3823], ["Ga", 0.5077, 0.7621, 0.3804], ["In", 0.7554, 0.5073, 0.3786], ["As", 0.1151, 0.125, 0.3331], ["As", 0.385, 0.375, 0.3331], ["As", 0.1151, 0.625, 0.3331], ["As", 0.385, 0.875, 0.3331], ["As", 0.6151, 0.125, 0.3331], ["As", 0.885, 0.375, 0.3331], ["As", 0.6151, 0.625, 0.3331], ["As", 0.885, 0.875, 0.3331], ["Ga", 0.0, 0.0, 0.2855], ["In", 0.25, 0.25, 0.2855], ["Ga", 0.0, 0.5, 0.2855], ["In", 0.25, 0.75, 0.2855], ["Ga", 0.5, 0.0, 0.2855], ["In", 0.75, 0.25, 0.2855], ["Ga", 0.5, 0.5, 0.2855], ["In", 0.75, 0.75, 0.2855], ["As", 0.1151, 0.375, 0.2379], ["As", 0.385, 0.125, 0.2379], ["As", 0.1151, 0.875, 0.2379], ["As", 0.385, 0.625, 0.2379], ["As", 0.6151, 0.375, 0.2379], ["As", 0.885, 0.125, 0.2379], ["As", 0.6151, 0.875, 0.2379], ["As", 0.885, 0.625, 0.2379], ["Ga", 0.0, 0.25, 0.1903], ["In", 0.25, 0.0, 0.1903], ["Ga", 0.0, 0.75, 0.1903], ["In", 0.25, 0.5, 0.1903], ["Ga", 0.5, 0.25, 0.1903], ["In", 0.75, 0.0, 0.1903], ["Ga", 0.5, 0.75, 0.1903], ["In", 0.75, 0.5, 0.1903], ["As", 0.1151, 0.125, 0.1428], ["As", 0.385, 0.375, 0.1428], ["As", 0.1151, 0.625, 0.1428], ["As", 0.385, 0.875, 0.1428], ["As", 0.6151, 0.125, 0.1428], ["As", 0.885, 0.375, 0.1428], ["As", 0.6151, 0.625, 0.1428], ["As", 0.885, 0.875, 0.1428], ["Ga", 0.0033, 0.9998, 0.0959], ["In", 0.2419, 0.2614, 0.0922], ["Ga", 0.0022, 0.4955, 0.0954], ["In", 0.2507, 0.7518, 0.0931], ["Ga", 0.4963, 0.0028, 0.0958], ["In", 0.7576, 0.2455, 0.0944], ["Ga", 0.4962, 0.5033, 0.0957], ["In", 0.7459, 0.7504, 0.0948], ["As", 0.1162, 0.3899, 0.0396], ["As", 0.3776, 0.1247, 0.0467], ["As", 0.1109, 0.8759, 0.0438], ["As", 0.3864, 0.6277, 0.0436], ["As", 0.62, 0.3817, 0.0521], ["As", 0.8962, 0.1214, 0.0463], ["As", 0.6087, 0.882, 0.0482], ["As", 0.8657, 0.5992, 0.0538], ["Ga", 0.0072, 0.2446, 0.9924], ["In", 0.2278, 0.0252, 0.9944], ["Ga", 0.9634, 0.7404, 0.0131], ["In", 0.235, 0.5494, 0.9875], ["Ga", 0.5255, 0.2368, 0.0105], ["In", 0.7763, 0.9694, 0.0051], ["Ga", 0.5164, 0.7444, 0.9984], ["In", 0.7112, 0.5055, 0.9908], ["Be", 0.171, 0.5519, 0.8606], ["Be", 0.0008, 0.0403, 0.6305], ["Be", 0.1671, 0.4416, 0.7286], ["Be", 0.0147, 0.892, 0.8833], ["Al", 0.7222, 0.8271, 0.5873], ["Be", 0.9646, 0.0414, 0.7211], ["Al", 0.7117, 0.6827, 0.8714], ["O", 0.6241, 0.1441, 0.8216], ["O", 0.1921, 0.7128, 0.7506], ["Be", 0.9882, 0.223, 0.6006], ["Be", 0.4018, 0.2751, 0.7788], ["O", 0.2405, 0.1137, 0.7361], ["O", 0.941, 0.1665, 0.7385], ["Be", 0.9448, 0.403, 0.6233], ["Be", 0.3347, 0.8226, 0.6823], ["Be", 0.2396, 0.4204, 0.8046], ["O", 0.3297, 0.2505, 0.9144], ["O", 0.1777, 0.5008, 0.7748], ["O", 0.3328, 0.0076, 0.9337], ["Be", 0.0379, 0.4272, 0.5512], ["Be", 0.9602, 0.615, 0.8594], ["Be", 0.1703, 0.056, 0.7748], ["Al", 0.1105, 0.7591, 0.705], ["O", 0.9221, 0.5286, 0.6433], ["Al", 0.2411, 0.9288, 0.619], ["Be", 0.8627, 0.3282, 0.9339], ["O", 0.1014, 0.1718, 0.7997], ["O", 0.1782, 0.0944, 0.8865], ["Al", 0.8537, 0.4245, 0.7609], ["Be", 0.8011, 0.0602, 0.5908], ["O", 0.8862, 0.3742, 0.884], ["O", 0.0601, 0.72, 0.6523], ["O", 0.0152, 0.7536, 0.5654], ["O", 0.4529, 0.0752, 0.6966], ["O", 0.4538, 0.0916, 0.6098], ["Al", 0.7222, 0.6043, 0.728], ["O", 0.9804, 0.7665, 0.7326], ["Al", 0.5619, 0.0464, 0.8614], ["Be", 0.803, 0.5975, 0.6405], ["Be", 0.0798, 0.7506, 0.8371], ["O", 0.2663, 0.0018, 0.5674], ["O", 0.2058, 0.8697, 0.6865], ["Be", 0.3281, 0.7224, 0.847], ["O", 0.2777, 0.4428, 0.6936], ["O", 0.5431, 0.4944, 0.5231], ["Al", 0.6113, 0.4227, 0.8029], ["Al", 0.7536, 0.4644, 0.8871], ["Be", 0.0147, 0.9352, 0.7932], ["O", 0.6311, 0.1814, 0.9002], ["Be", 0.4299, 0.8805, 0.7923], ["Be", 0.6038, 0.5171, 0.6515], ["O", 0.6831, 0.9131, 0.7682], ["O", 0.413, 0.6528, 0.8786], ["O", 0.7136, 0.5553, 0.674], ["Be", 0.5754, 0.0325, 0.5938], ["O", 0.7115, 0.4746, 0.7652], ["Be", 0.51, 0.5731, 0.8699], ["O", 0.7612, 0.0141, 0.9384], ["Be", 0.1516, 0.6264, 0.7878], ["Be", 0.949, 0.4997, 0.6966], ["Be", 0.3521, 0.9354, 0.5369], ["O", 0.3656, 0.4324, 0.4867], ["O", 0.5096, 0.3262, 0.9596], ["O", 0.7055, 0.9581, 0.8568], ["Be", 0.7619, 0.7205, 0.9563], ["Be", 0.1664, 0.1141, 0.8378], ["O", 0.301, 0.2119, 0.5429], ["O", 0.5736, 0.6482, 0.7418], ["Be", 0.6396, 0.8845, 0.8162], ["O", 0.013, 0.6572, 0.8064], ["O", 0.3952, 0.8918, 0.646], ["Be", 0.1913, 0.2382, 0.7586], ["O", 0.101, 0.1713, 0.5791], ["O", 0.283, 0.3095, 0.7844], ["O", 0.8228, 0.1778, 0.852], ["O", 0.0362, 0.0656, 0.6775], ["Be", 0.8028, 0.9615, 0.7621], ["O", 0.0836, 0.523, 0.6942], ["Be", 0.1259, 0.0441, 0.5647], ["O", 0.4275, 0.1422, 0.7791], ["Al", 0.4771, 0.4022, 0.5978], ["Be", 0.3449, 0.1259, 0.9029], ["O", 0.4452, 0.0231, 0.5289], ["O", 0.5624, 0.9768, 0.9174], ["O", 0.0358, 0.6469, 0.9691], ["O", 0.4879, 0.5239, 0.6769], ["Be", 0.5492, 0.1907, 0.7888], ["O", 0.9043, 0.2011, 0.9457], ["O", 0.7705, 0.6962, 0.6105], ["O", 0.3791, 0.7178, 0.7067], ["Be", 0.9428, 0.5484, 0.9573], ["Be", 0.6547, 0.458, 0.5543], ["O", 0.8313, 0.928, 0.5811], ["O", 0.8978, 0.8745, 0.4974], ["O", 0.7622, 0.7507, 0.7184], ["O", 0.4359, 0.8031, 0.9516], ["O", 0.9614, 0.4159, 0.9547], ["O", 0.0713, 0.8855, 0.8342], ["Be", 0.2273, 0.4722, 0.581], ["O", 0.1978, 0.6592, 0.529], ["Be", 0.6901, 0.2201, 0.8559], ["Be", 0.4922, 0.959, 0.7143], ["Be", 0.5283, 0.8775, 0.6466], ["O", 0.5765, 0.8764, 0.6928], ["O", 0.5116, 0.9332, 0.824], ["Al", 0.5338, 0.6702, 0.7961], ["O", 0.1038, 0.3053, 0.9016], ["O", 0.5245, 0.3191, 0.7795], ["O", 0.3977, 0.7447, 0.7951], ["Be", 0.3574, 0.7328, 0.9161], ["O", 0.6785, 0.1061, 0.5829], ["O", 0.2231, 0.7876, 0.6005], ["O", 0.5208, 0.5346, 0.8196], ["O", 0.8783, 0.3819, 0.4929], ["O", 0.7713, 0.524, 0.5503], ["O", 0.157, 0.5276, 0.6184], ["O", 0.1241, 0.1535, 0.968], ["Be", 0.8304, 0.4036, 0.5423], ["O", 0.1146, 0.883, 0.9219], ["O", 0.7086, 0.7479, 0.5384], ["Be", 0.7565, 0.643, 0.5633], ["Be", 0.1224, 0.1823, 0.919], ["Be", 0.2612, 0.7486, 0.5565], ["O", 0.114, 0.312, 0.7296], ["O", 0.0792, 0.9797, 0.7516], ["O", 0.8267, 0.5887, 0.8587], ["O", 0.7278, 0.3728, 0.9379], ["O", 0.0537, 0.5268, 0.8813], ["O", 0.3598, 0.4747, 0.5751], ["Be", 0.8637, 0.3001, 0.8434], ["Al", 0.2298, 0.9451, 0.8935], ["Be", 0.4123, 0.4762, 0.5299], ["O", 0.2505, 0.4473, 0.8532], ["O", 0.7251, 0.7849, 0.9119], ["Al", 0.9934, 0.2656, 0.6993], ["Be", 0.375, 0.0744, 0.7384], ["Be", 0.3203, 0.7295, 0.7514], ["O", 0.6009, 0.4796, 0.6041], ["Be", 0.6347, 0.2179, 0.5538], ["Be", 0.6963, 0.9138, 0.9075], ["O", 0.3983, 0.9345, 0.7488], ["O", 0.3424, 0.8137, 0.5256], ["Be", 0.3722, 0.0782, 0.8192], ["O", 0.2406, 0.6763, 0.9368], ["O", 0.7143, 0.3268, 0.5431], ["O", 0.6249, 0.1574, 0.5024], ["O", 0.4314, 0.3256, 0.6445], ["O", 0.9338, 0.0004, 0.8902], ["Be", 0.9547, 0.6651, 0.7626], ["Al", 0.2392, 0.3637, 0.8993], ["Be", 0.0109, 0.408, 0.9021], ["O", 0.9365, 0.3686, 0.575], ["Be", 0.8715, 0.8221, 0.7166], ["O", 0.9151, 0.3304, 0.7981], ["Be", 0.0888, 0.7835, 0.6082], ["O", 0.6006, 0.9018, 0.606], ["O", 0.3034, 0.437, 0.943], ["O", 0.8226, 0.5922, 0.9473], ["O", 0.0018, 0.2987, 0.6441], ["O", 0.1599, 0.3814, 0.5548], ["O", 0.9084, 0.116, 0.6081], ["Be", 0.366, 0.1029, 0.5608], ["Be", 0.6275, 0.272, 0.9404], ["Be", 0.6685, 0.8425, 0.7255], ["O", 0.8459, 0.8104, 0.9841], ["Be", 0.397, 0.4245, 0.6761], ["O", 0.6461, 0.671, 0.9824], ["Be", 0.189, 0.2545, 0.5635], ["O", 0.016, 0.5396, 0.5254], ["Be", 0.1885, 0.4902, 0.6642], ["Al", 0.1037, 0.7298, 0.9274], ["O", 0.6301, 0.5617, 0.89], ["Be", 0.4469, 0.9242, 0.9326], ["O", 0.0741, 0.9457, 0.6061], ["Be", 0.0517, 0.5892, 0.6449], ["O", 0.257, 0.0548, 0.6511], ["O", 0.0071, 0.7362, 0.8826], ["Be", 0.986, 0.2238, 0.78], ["O", 0.2009, 0.668, 0.8368], ["Be", 0.39, 0.048, 0.6535], ["Be", 0.4726, 0.2206, 0.6169], ["O", 0.3143, 0.8318, 0.8776], ["Be", 0.8758, 0.0801, 0.9259], ["O", 0.4187, 0.1014, 0.8638], ["O", 0.6408, 0.743, 0.8252], ["Be", 0.6431, 0.0877, 0.9377], ["O", 0.8892, 0.9777, 0.7993], ["O", 0.8623, 0.9522, 0.7177], ["O", 0.5212, 0.2722, 0.5751], ["O", 0.8855, 0.5685, 0.7406], ["Al", 0.9592, 0.8899, 0.5518], ["Be", 0.4774, 0.6299, 0.7061], ["O", 0.6955, 0.3626, 0.8451], ["O", 0.0527, 0.9937, 0.5266], ["Al", 0.1708, 0.0221, 0.6967], ["Be", 0.07, 0.6528, 0.5396], ["Be", 0.3917, 0.3385, 0.9437], ["Al", 0.8371, 0.0311, 0.8478], ["O", 0.6357, 0.1616, 0.9798], ["O", 0.251, 0.0324, 0.8148], ["O", 0.8986, 0.3803, 0.7101]]}, "structure_after_r2scan": {"lattice_angstrom": [[11.782, 0.0, 0.0], [0.0, 11.782, 0.0], [0.0, 0.0, 30.949]], "sites_fractional": [["Ga", 0.9944, 0.9727, 0.4723], ["In", 0.2652, 0.2798, 0.4719], ["Ga", 0.9608, 0.4851, 0.4722], ["In", 0.2603, 0.7265, 0.4738], ["Ga", 0.5221, 0.0533, 0.4758], ["In", 0.7485, 0.2523, 0.4788], ["Ga", 0.5004, 0.4725, 0.466], ["In", 0.7578, 0.7778, 0.4781], ["As", 0.1052, 0.3787, 0.4285], ["As", 0.3861, 0.1397, 0.4254], ["As", 0.1257, 0.8612, 0.4281], ["As", 0.4028, 0.6249, 0.4249], ["As", 0.6252, 0.3625, 0.4226], ["As", 0.8906, 0.1231, 0.4324], ["As", 0.609, 0.8892, 0.4329], ["As", 0.8745, 0.6351, 0.4291], ["Ga", 0.9992, 0.247, 0.3814], ["In", 0.2523, 0.0011, 0.3814], ["Ga", 0.0002, 0.7482, 0.3801], ["In", 0.2503, 0.5008, 0.3817], ["Ga", 0.5006, 0.2512, 0.3767], ["In", 0.7527, 0.0028, 0.3829], ["Ga", 0.5067, 0.7599, 0.3803], ["In", 0.7519, 0.5039, 0.3796], ["As", 0.1151, 0.125, 0.3331], ["As", 0.385, 0.375, 0.3331], ["As", 0.1151, 0.625, 0.3331], ["As", 0.385, 0.875, 0.3331], ["As", 0.6151, 0.125, 0.3331], ["As", 0.885, 0.375, 0.3331], ["As", 0.6151, 0.625, 0.3331], ["As", 0.885, 0.875, 0.3331], ["Ga", 0.0, 0.0, 0.2855], ["In", 0.25, 0.25, 0.2855], ["Ga", 0.0, 0.5, 0.2855], ["In", 0.25, 0.75, 0.2855], ["Ga", 0.5, 0.0, 0.2855], ["In", 0.75, 0.25, 0.2855], ["Ga", 0.5, 0.5, 0.2855], ["In", 0.75, 0.75, 0.2855], ["As", 0.1151, 0.375, 0.2379], ["As", 0.385, 0.125, 0.2379], ["As", 0.1151, 0.875, 0.2379], ["As", 0.385, 0.625, 0.2379], ["As", 0.6151, 0.375, 0.2379], ["As", 0.885, 0.125, 0.2379], ["As", 0.6151, 0.875, 0.2379], ["As", 0.885, 0.625, 0.2379], ["Ga", 0.0, 0.25, 0.1903], ["In", 0.25, 0.0, 0.1903], ["Ga", 0.0, 0.75, 0.1903], ["In", 0.25, 0.5, 0.1903], ["Ga", 0.5, 0.25, 0.1903], ["In", 0.75, 0.0, 0.1903], ["Ga", 0.5, 0.75, 0.1903], ["In", 0.75, 0.5, 0.1903], ["As", 0.1151, 0.125, 0.1428], ["As", 0.385, 0.375, 0.1428], ["As", 0.1151, 0.625, 0.1428], ["As", 0.385, 0.875, 0.1428], ["As", 0.6151, 0.125, 0.1428], ["As", 0.885, 0.375, 0.1428], ["As", 0.6151, 0.625, 0.1428], ["As", 0.885, 0.875, 0.1428], ["Ga", 0.0036, 0.9982, 0.0956], ["In", 0.243, 0.2604, 0.0928], ["Ga", 0.0028, 0.4951, 0.0959], ["In", 0.2512, 0.7499, 0.0934], ["Ga", 0.4956, 0.0023, 0.0961], ["In", 0.7595, 0.2427, 0.0954], ["Ga", 0.4963, 0.502, 0.0964], ["In", 0.7451, 0.7504, 0.0955], ["As", 0.1138, 0.3858, 0.0411], ["As", 0.3751, 0.1209, 0.0475], ["As", 0.1073, 0.8687, 0.0443], ["As", 0.3841, 0.6207, 0.045], ["As", 0.6195, 0.377, 0.0538], ["As", 0.8945, 0.1195, 0.0466], ["As", 0.6053, 0.8782, 0.0489], ["As", 0.8588, 0.5923, 0.056], ["Ga", 0.0023, 0.2448, 0.9924], ["In", 0.2224, 0.0203, 0.9973], ["Ga", 0.9585, 0.7314, 0.0151], ["In", 0.2304, 0.5401, 0.9902], ["Ga", 0.5244, 0.231, 0.0128], ["In", 0.7738, 0.9648, 0.007], ["Ga", 0.5131, 0.7368, 0.0006], ["In", 0.7039, 0.4968, 0.9911], ["Be", 0.1652, 0.537, 0.8638], ["Be", 0.9922, 0.0177, 0.6338], ["Be", 0.1628, 0.428, 0.7314], ["Be", 0.0084, 0.8783, 0.8855], ["Al", 0.7233, 0.816, 0.5899], ["Be", 0.9632, 0.023, 0.7229], ["Al", 0.7057, 0.6678, 0.8753], ["O", 0.6175, 0.1286, 0.8242], ["O", 0.1855, 0.6984, 0.7548], ["Be", 0.9901, 0.2025, 0.6078], ["Be", 0.3933, 0.2587, 0.7829], ["O", 0.2337, 0.0955, 0.7393], ["O", 0.9385, 0.1509, 0.7382], ["Be", 0.9383, 0.394, 0.6258], ["Be", 0.3315, 0.7946, 0.6836], ["Be", 0.2329, 0.4049, 0.8081], ["O", 0.3279, 0.2378, 0.9176], ["O", 0.1724, 0.4855, 0.7781], ["O", 0.3273, 0.997, 0.9369], ["Be", 0.0207, 0.4216, 0.5519], ["Be", 0.9533, 0.5997, 0.863], ["Be", 0.1617, 0.0389, 0.7778], ["Al", 0.1061, 0.7455, 0.7085], ["O", 0.9168, 0.5193, 0.6473], ["Al", 0.2714, 0.915, 0.6197], ["Be", 0.8556, 0.3132, 0.9349], ["O", 0.0919, 0.1548, 0.8019], ["O", 0.1639, 0.0789, 0.8894], ["Al", 0.8464, 0.4097, 0.7635], ["Be", 0.8005, 0.0494, 0.5935], ["O", 0.8811, 0.3597, 0.8854], ["O", 0.058, 0.7118, 0.6546], ["O", 0.0119, 0.7448, 0.5673], ["O", 0.4499, 0.0616, 0.7063], ["O", 0.4757, 0.0743, 0.6237], ["Al", 0.7148, 0.5879, 0.7299], ["O", 0.9741, 0.7506, 0.7352], ["Al", 0.5568, 0.0299, 0.8638], ["Be", 0.7967, 0.5851, 0.6429], ["Be", 0.0719, 0.7347, 0.8401], ["O", 0.2671, 0.994, 0.5688], ["O", 0.2087, 0.8505, 0.6917], ["Be", 0.3212, 0.7077, 0.8506], ["O", 0.2714, 0.4271, 0.6953], ["O", 0.5278, 0.4776, 0.526], ["Al", 0.603, 0.4071, 0.805], ["Al", 0.7459, 0.4478, 0.888], ["Be", 0.0067, 0.9176, 0.7956], ["O", 0.6255, 0.1704, 0.9027], ["Be", 0.4224, 0.8625, 0.7978], ["Be", 0.5959, 0.4967, 0.6533], ["O", 0.679, 0.8957, 0.7717], ["O", 0.4071, 0.6394, 0.8822], ["O", 0.7054, 0.5404, 0.6754], ["Be", 0.5878, 0.0224, 0.6053], ["O", 0.7038, 0.457, 0.7671], ["Be", 0.5036, 0.5586, 0.8736], ["O", 0.756, 0.0038, 0.9402], ["Be", 0.1456, 0.6113, 0.7911], ["Be", 0.9436, 0.489, 0.6999], ["Be", 0.3489, 0.9242, 0.5359], ["O", 0.354, 0.4268, 0.4857], ["O", 0.5073, 0.3188, 0.9616], ["O", 0.7, 0.9435, 0.8596], ["Be", 0.7595, 0.7126, 0.9595], ["Be", 0.1545, 0.0985, 0.8409], ["O", 0.2689, 0.2021, 0.5322], ["O", 0.5677, 0.6302, 0.7451], ["Be", 0.635, 0.8672, 0.8196], ["O", 0.0063, 0.6412, 0.8094], ["O", 0.3969, 0.8547, 0.6465], ["Be", 0.1841, 0.2225, 0.7613], ["O", 0.0979, 0.1585, 0.5834], ["O", 0.2744, 0.293, 0.7882], ["O", 0.8163, 0.1628, 0.8548], ["O", 0.0376, 0.0373, 0.6794], ["Be", 0.797, 0.9466, 0.764], ["O", 0.0784, 0.512, 0.6979], ["Be", 0.1189, 0.0303, 0.5687], ["O", 0.4175, 0.1266, 0.785], ["Al", 0.466, 0.3816, 0.5972], ["Be", 0.3489, 0.1135, 0.9082], ["O", 0.4211, 0.0216, 0.5201], ["O", 0.5575, 0.9655, 0.9206], ["O", 0.0323, 0.6339, 0.9724], ["O", 0.483, 0.5028, 0.6804], ["Be", 0.5405, 0.1747, 0.792], ["O", 0.9008, 0.1884, 0.9461], ["O", 0.7664, 0.6821, 0.6118], ["O", 0.3726, 0.6943, 0.7109], ["Be", 0.939, 0.5358, 0.9609], ["Be", 0.6419, 0.4449, 0.5556], ["O", 0.8296, 0.9186, 0.583], ["O", 0.8962, 0.8702, 0.4995], ["O", 0.7556, 0.7345, 0.7206], ["O", 0.4297, 0.7928, 0.954], ["O", 0.955, 0.4003, 0.9576], ["O", 0.062, 0.8684, 0.8365], ["Be", 0.2137, 0.4568, 0.5832], ["O", 0.1922, 0.6511, 0.5302], ["Be", 0.683, 0.2063, 0.858], ["Be", 0.4861, 0.9418, 0.7212], ["Be", 0.5278, 0.8601, 0.6507], ["O", 0.5685, 0.8616, 0.698], ["O", 0.5075, 0.9148, 0.8281], ["Al", 0.5281, 0.6536, 0.7994], ["O", 0.0987, 0.2922, 0.9041], ["O", 0.5157, 0.3028, 0.7823], ["O", 0.3917, 0.7273, 0.7991], ["Be", 0.3517, 0.7217, 0.919], ["O", 0.6799, 0.0975, 0.586], ["O", 0.2194, 0.7833, 0.6015], ["O", 0.5147, 0.5187, 0.8234], ["O", 0.8735, 0.3731, 0.4957], ["O", 0.7547, 0.5145, 0.5496], ["O", 0.1494, 0.5153, 0.6212], ["O", 0.1198, 0.1483, 0.9708], ["Be", 0.8182, 0.3957, 0.5444], ["O", 0.1075, 0.8694, 0.9241], ["O", 0.7058, 0.7415, 0.5402], ["Be", 0.7486, 0.6328, 0.5642], ["Be", 0.1136, 0.1685, 0.9216], ["Be", 0.2565, 0.7385, 0.5581], ["O", 0.1098, 0.2986, 0.7323], ["O", 0.0724, 0.9615, 0.7548], ["O", 0.8198, 0.5731, 0.862], ["O", 0.724, 0.3603, 0.9394], ["O", 0.0476, 0.5115, 0.8843], ["O", 0.3459, 0.4524, 0.576], ["Be", 0.8618, 0.2825, 0.8456], ["Al", 0.2232, 0.9337, 0.8968], ["Be", 0.3962, 0.4609, 0.5305], ["O", 0.2452, 0.4327, 0.8565], ["O", 0.7209, 0.7727, 0.9147], ["Al", 0.9888, 0.2571, 0.7019], ["Be", 0.3666, 0.0547, 0.7457], ["Be", 0.3139, 0.7138, 0.7552], ["O", 0.5899, 0.4579, 0.6061], ["Be", 0.628, 0.2018, 0.5546], ["Be", 0.6925, 0.9013, 0.9102], ["O", 0.39, 0.9166, 0.7548], ["O", 0.3416, 0.8013, 0.528], ["Be", 0.3614, 0.0643, 0.8243], ["O", 0.2355, 0.6652, 0.9397], ["O", 0.7035, 0.315, 0.5444], ["O", 0.6242, 0.1413, 0.5038], ["O", 0.4246, 0.3066, 0.6452], ["O", 0.9269, 0.9853, 0.892], ["Be", 0.9478, 0.6506, 0.7657], ["Al", 0.2347, 0.3492, 0.9027], ["Be", 0.0055, 0.3934, 0.9038], ["O", 0.9213, 0.3702, 0.578], ["Be", 0.8654, 0.8058, 0.7183], ["O", 0.9076, 0.312, 0.7996], ["Be", 0.0851, 0.7822, 0.6104], ["O", 0.6073, 0.89, 0.6126], ["O", 0.2966, 0.4232, 0.9466], ["O", 0.8209, 0.5838, 0.9513], ["O", 0.9977, 0.2893, 0.6466], ["O", 0.1414, 0.3729, 0.5561], ["O", 0.9047, 0.1029, 0.6143], ["Be", 0.3333, 0.097, 0.5442], ["Be", 0.6237, 0.2611, 0.9423], ["Be", 0.6626, 0.8256, 0.7292], ["O", 0.8423, 0.8042, 0.9864], ["Be", 0.3906, 0.4056, 0.6775], ["O", 0.6432, 0.6637, 0.9852], ["Be", 0.1683, 0.2454, 0.5596], ["O", 0.0058, 0.5357, 0.5265], ["Be", 0.1815, 0.4779, 0.6669], ["Al", 0.098, 0.7172, 0.9303], ["O", 0.6242, 0.5471, 0.894], ["Be", 0.4418, 0.9135, 0.9357], ["O", 0.0587, 0.9322, 0.6047], ["Be", 0.0462, 0.5813, 0.647], ["O", 0.2663, 0.035, 0.6548], ["O", 0.0003, 0.7201, 0.8858], ["Be", 0.9778, 0.2051, 0.7813], ["O", 0.1942, 0.6529, 0.8403], ["Be", 0.3951, 0.0579, 0.6624], ["Be", 0.4724, 0.2021, 0.6184], ["O", 0.3074, 0.8197, 0.8804], ["Be", 0.8708, 0.0684, 0.927], ["O", 0.4137, 0.0847, 0.8678], ["O", 0.6352, 0.7262, 0.8287], ["Be", 0.638, 0.0769, 0.9401], ["O", 0.8828, 0.9649, 0.8012], ["O", 0.8566, 0.9361, 0.7198], ["O", 0.5062, 0.2494, 0.5742], ["O", 0.8778, 0.5544, 0.7439], ["Al", 0.96, 0.8834, 0.5544], ["Be", 0.4717, 0.6084, 0.7098], ["O", 0.6863, 0.3477, 0.8473], ["O", 0.053, 0.9877, 0.5275], ["Al", 0.1726, 0.0004, 0.6987], ["Be", 0.0639, 0.6462, 0.5407], ["Be", 0.388, 0.328, 0.9468], ["Al", 0.8306, 0.0162, 0.8497], ["O", 0.6322, 0.1524, 0.982], ["O", 0.2417, 0.0176, 0.8188], ["O", 0.8932, 0.3686, 0.7128]]}, "definitions": "The barrier for holes is the channel's valence edge less the insulator's, and that for electrons is the insulator's conduction edge less the channel's. By our own rule, the glass's valence edge passes over one filled level for every 20 anions, which in oxides usually puts it 0.2 to 0.7 eV under the highest, and with nitrogen can put it further. Its conduction edge passes over up to as many empty levels that are spread over fewer than ten atoms.", "run_times": ["r²SCAN and HSE06 on the channel's crystal in our DFT code (8 atoms): 279 s on 16 vCPUs (AMD EPYC).", "melt, quench and vibrations of the glass with PET-MAD, 6 runs (147 atoms): 2,526 to 6,368 s each on 4 vCPUs (AMD EPYC).", "r²SCAN relaxation of the glass in our DFT code, 6 runs (147 atoms): 114 to 233 s each on 16 vCPUs (AMD EPYC).", "levels of the glass in our DFT code, once with HSE06 and twice with dielectric-dependent PBE0, 6 runs (147 atoms): 139 to 283 s each on 16 vCPUs (AMD EPYC, Intel Xeon).", "melt and quench of the insulator on the channel with PET-MAD, 10 runs (289 atoms): 816 to 2,009 s each on 16 vCPUs (AMD EPYC, Intel Xeon).", "r²SCAN relaxation of the stack in our DFT code, 10 runs (289 atoms): 295 to 456 s each on 16 vCPUs (Intel Xeon)."]}